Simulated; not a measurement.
{"formula": "Cs3Sc3NpS8", "space_group": "R-3m", "property": "altermagnetism and spin splitting", "method": {"name": "r²SCAN+rVV10", "program": "dft", "known_error": "Its classing of a given order agreed with a second analysis for all 137 antiferromagnets in our tests, so it is as sure as the calculated order and structure."}, "notes": ["These values belong to the calculated collinear order, which may well not be the real one, and another order would have others.", "The values leave out spin–orbit coupling.", "The remaining notes are on the crystal's structure and ground state.", "A partly filled 5f shell has several states in r²SCAN, and a calculation can end in one that is up to 0.1 eV per atom above the lowest, with another gap and another ranking of the magnetic orders.", "The moments on neptunium are the spins alone, without the orbital moment, which opposes the spin and is usually as large or larger. The real moments on neptunium, and their order, may be quite different, or they may vanish.", "r²SCAN puts the filled 5f levels of neptunium too high and the empty ones too low, so the real gap may be much wider than r²SCAN's.", "r²SCAN+rVV10 can choose the wrong magnetic order, or give one to a crystal that really has none."], "structure": {"cell": {"a": 7.679, "c": 24.265}, "sites": [["Cs", "9d", 0.5, 0, 0.5], ["Sc", "9e", 0.5, 0, 0], ["Np", "3a", 0, 0, 0], ["S", "6c", 0, 0, 0.2762], ["S", "18h", 0.162, 0.838, 0.6075]], "relaxed_in": "r²SCAN+rVV10", "starting_structure": "a calculated one from the Alexandria database"}, "values": {"is_altermagnet": false, "largest_spin_moment_within_a_sphere_μB": 2.91}, "ground_state": {"method": "r²SCAN+rVV10", "program": "dft", "energy_above_hull_meV_per_atom": 5, "magnetic_order": "antiferromagnetic"}, "notes_on_the_results": {"notes": ["In the calculated order, spins are opposed in 2/3 of the Np–Np pairs at 7.68 Å and in 1/3 at 9.22 Å. The real crystal's pattern can be another.", "It isn't an altermagnet, since a translation takes one spin's atoms to the other's, which makes the two spins' bands the same at every k-point. None of the orders that were searched is one."]}}